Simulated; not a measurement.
{"formula": "LaPt2Zn9", "space_group": "I4_1/amd", "property": "electric field gradients and quadrupole couplings", "method": {"name": "r²SCAN", "program": "dft", "known_error": "These runs use's own PAW data, which differ from the ground state's."}, "notes": ["The gradients are for atoms at rest. Vzz is the tensor's principal value of largest size. A coupling is the size of eQVzz/h, for the isotope's tabulated quadrupole moment Q (Stone, IAEA, INDC(NDS)-0833, 2021). A site's number counts its element's sites in the structure's order.", "Spin–orbit coupling is left out, which can move the gradients at and beside Pt. In our tests it moved some heavy elements' by next to nothing, and Bi's in Bi₂Se₃ by over half.", "We haven't compared a gradient at Pt with measurement, so the known error doesn't cover it."], "caution": "Some of these results are doubtful; see the notes after them.", "values": {"sites": {"La": {"Vzz_1e21_V_per_m2": -0.78, "asymmetry": 0.0, "isotope": "139La", "quadrupole_coupling_size_MHz": 3.89, "highest_NQR_line_MHz": 0.833}, "Pt": {"Vzz_1e21_V_per_m2": 13.3, "asymmetry": 0.3, "Vzz_axis": "towards a neighbouring Zn"}, "Zn1": {"Vzz_1e21_V_per_m2": 2.82, "asymmetry": 0.0, "isotope": "67Zn", "quadrupole_coupling_size_MHz": 8.31, "highest_NQR_line_MHz": 2.49}, "Zn2": {"Vzz_1e21_V_per_m2": 4.19, "asymmetry": 0.94, "isotope": "67Zn", "quadrupole_coupling_size_MHz": 12.4, "highest_NQR_line_MHz": 3.3}}}, "structure": {"origin_choice": 2, "cell": {"a": 10.577, "c": 6.888}, "sites": [["La", "4a", 0, 0.75, 0.125], ["Pt", "8d", 0, 0, 0.5], ["Zn", "4b", 0, 0.25, 0.375], ["Zn", "32i", 0.1228, 0.0423, 0.1811]], "relaxed_in": "r²SCAN", "starting_structure": "a calculated one from the Alexandria database"}, "ground_state": {"method": "r²SCAN", "program": "dft", "energy_above_hull_meV_per_atom": 0, "magnetic_order": "none"}, "notes_on_the_results": {"notes": ["By Löwdin's projections in the DFT code, Pt's d orbitals hold 9.35 electrons, and dxy + dx²−y² − (dxz + dyz)/2 − dz² is −0.02, with z along the axis of Vzz. These counts move charge from anions to cations, so they compare only between sites with like neighbours, and to about 0.03 electron. A positive imbalance makes Vzz more positive, but uneven p orbitals, which aren't counted, often outweigh it.", "The gradient at Pt is what is left of large parts that cancel.", "At La, Zn1 and Zn2, a coarser mesh of k-points may change the gradient by up to a quarter, or by 0.04 × 10²¹ V/m² where it is small.", "Where the asymmetry is near 1, Vzz's sign and axis say little."]}, "run_times": {"this_property": ["r²SCAN single point with electric field gradients (24 atoms, 500 k-points): 57 s on 4 vCPUs (Intel Xeon).", "r²SCAN single point with electric field gradients on a coarser k-mesh as a check (24 atoms, 256 k-points): 46 s on 4 vCPUs (Intel Xeon).", "r²SCAN single point (24 atoms, 256 k-points): 24 s on 16 vCPUs (AMD EPYC).", "Together these used 13 vCPU-minutes."]}}